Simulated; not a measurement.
{"property": "core-level binding energies and their shifts (XPS)", "surface": "hydroxylated β-Ga₂O₃(010), with 5.8 terminal OH and 5.8 bridging OH per nm²", "species": "What this step leaves on the surface.", "step": "First ligand exchange, on hydroxylated β-Ga₂O₃(010), with 5.8 terminal OH and 5.8 bridging OH per nm²: Ti(NMe₂)₄ binds at O–H and loses NMe₂ as HNMe₂", "equation": "O–H* + Ti(NMe₂)₄ → O–Ti(NMe₂)₃* + HNMe₂", "notation": "A star marks what is bound to the surface. NMe₂ is dimethylamido.", "molecules": ["Ti(NMe₂)₄, tetrakis(dimethylamido)titanium (TDMAT)", "HNMe₂, dimethylamine"], "structure_from": "r²SCAN+rVV10 in our DFT code relaxed it, after a search with a learned potential. Nothing here shows that the step occurs, and the product may have lower forms.", "series": ["Core levels after a step on several surfaces: Ti(NMe₂)₄ binds at X–H and loses NMe₂ as HNMe₂, changing the surface", "Core levels after a step on hydroxylated β-Ga₂O₃(010), with 5.8 terminal OH and 5.8 bridging OH per nm²: M(NMe₂)₄ binds at O–H and loses NMe₂ as HNMe₂, changing the central atom M", "Core levels after a step on hydroxylated β-Ga₂O₃(010), with 5.8 terminal OH and 5.8 bridging OH per nm²: TiL₄ binds at O–H and loses L as HL, changing the ligand L"], "slab": "The slab was cut from the bulk crystal, with 6 planes, of which the lowest 2 are held. Water was split on it, at places that were sought with the learned potential PET-MAD and ranked in r²SCAN+rVV10. Its back has the same ending, which is held too. Here its cell has 88 O, 48 Ga, 49 H, Ti, 6 C and 3 N in all, on 1.37 nm², which makes 0.73 of the added species per nm². The clean face is metastable, as a rearranged form of a slab of 168 atoms lies about 0.9 eV lower in r²SCAN+rVV10.", "definition": "A binding energy is the energy that takes one electron out of that atom's core shell, with the other electrons relaxed and the nuclei held, as in the main line of an X-ray photoelectron spectrum (XPS). It counts from the clean face's vacuum level, with the substrate's own lines held where they are on the clean face, as spectra are aligned in practice. A measured spectrum counts from the sample's Fermi level, and so lies several eV lower, so it's the distances between the lines here, the substrate's included, that compare with one. A shift is this line less the other, so that a positive one is a higher binding energy. Its initial-state part is the change in the depth of the shell's Kohn–Sham level without a hole, and its final-state part is the rest, which is negative where the hole is better screened. Satellites, multiplets and vibrations are left out.", "method": "Plane-wave PAW DFT in VASP 6.6.1, in r²SCAN, HSE06 and PBEsol, all on that one structure, with a cutoff of 450 eV, real-space projectors, Gaussian smearing of 0.05 eV, the Γ point, and the Coulomb kernel cut off across the vacuum. The PAW files are O, Ga_d, H, Ti_sv, C and N_GW. Each energy is the difference of two self-consistent total energies, with and without the hole (ΔSCF). The hole is spherical and has no spin, and the rest of the core is frozen. The runs have no spin. The electron leaves the slab. Our own classical correction turns the thin slab, with a hole in every cell, into a thick solid with one hole. It treats the hole as a charge in a layered dielectric (after Komsa and Pasquarello, Phys. Rev. Lett. 110, 095505, 2013), whose permittivity is the slab's own answer to a field in r²SCAN. With a hole the bands' fillings are held, with few or no empty bands, so VASP's warnings of too few bands and of their order are expected. The energy is minimised until a step gains under 3 meV, or for at most 16 steps (twice, if those still gain over 30), in PBEsol from the ground state's orbitals, and then in each other functional from the last one's. That aims at the state which grows out of the ground state, though where the hole pulls an empty level down, electrons can drift into it. Charges are Bader's, from critic2, and count the hole's own. They're only a rough guide to a shift, since a hole makes its atom's basin swell, and the border between two atoms of one element moves easily. So a species' gain of Bader electrons overstates what the hole draws from the slab, most of all where its atom is bonded to the surface. A bond here is a distance within about 0.4 Å of the sum of two covalent radii.", "scale": "The calculation gives only differences, so each functional is made to match one measured line of each element, which no shift depends on: Ti 2p3/2 at 453.8 eV from the Fermi level in titanium (as given by the X-Ray Data Booklet), with HSE06 made to match r²SCAN on TiCl4 gas instead; N 1s at 405.52 eV in NH3 gas (as given by Jana and Herbert, 2023); C 1s at 290.84 eV in CH4 gas (as given by Wang and Chong, 2025); O 1s at 539.9 eV in H2O gas (as given by Ozaki et al., 2016); Ga 2p3/2 at 1116.4 eV from the Fermi level in gallium (as given by the X-Ray Data Booklet), with HSE06 made to match r²SCAN on GaMe3 gas instead. ", "known_errors": "Our lab check was on OH, water and small molecules on oxides, half of them on TiO₂. r²SCAN missed 14 measured shifts between two lines of one element in one sample by 0.30 eV on average, or 11% of their mean size (HSE06 by 0.31 eV and PBEsol by 0.29 eV), and by 1.1 at most, and had the right sign in 14 of the 14 of 0.2 eV or more. It missed 4 distances between lines of unlike elements by 0.34 eV on average, or 0.16% (HSE06 by 0.26 eV and PBEsol by 0.53 eV), and by 0.5 at most. That met our own marks. It had no case like this one, with such a species on this sort of substrate, so these values' errors may be larger. A transition metal's own line in a compound is less sure: r²SCAN missed 6 measured shifts of Ti, Cr, Fe and Co between gases by 0.45 eV on average, or 18% (HSE06 by 0.30 eV). The scale of Ti and Ga is set in a metallic crystal, and carries over to other materials less well. On such scales r²SCAN's binding energies of gases were off from measurements by -0.1 to +0.1 eV for Sn, -1.2 to -0.3 eV for Ti, -1.1 to -0.3 eV for Cr, +0.3 to +0.4 eV for Fe and +0.2 to +0.9 eV for Co (at most 0.3%), and no other element was tested. A distance between such a line and another element's has that error too, and shifts between like compounds should be surer. On the molecules by which we chose the PAW files, r²SCAN's shifts differed on average from those of all-electron PySCF, whose whole core relaxes, by 0.09 eV for Ti (3%; 3 molecules; 0.10 eV in the final-state part alone), 0.04 eV for N (1%; 8 molecules; 0.02 eV in the final-state part alone), 0.05 eV for C (1%; 10 molecules; 0.03 eV in the final-state part alone), 0.03 eV for O (2%; 8 molecules; 0.05 eV in the final-state part alone) and 0.04 eV for Ga (2%; 4 molecules; 0.29 eV in the final-state part alone). In tests on a few insulators and semiconductors, a line moved by 0.03 eV on average and 0.16 at most with the holes twice as far apart, at the same coverage (21 holes, in PBEsol); by 0.03 eV on average and 0.10 at most with a thicker slab (9 holes, in PBEsol); by 0.01 eV on average and 0.08 at most with a finer k-mesh (15 holes, in PBEsol); by 0.03 eV on average and 0.13 at most with a cutoff of 600 eV and exact projectors (9 holes, in r²SCAN). Between our thin slabs of one compound, the distance of the substrate's own lines from each other varies by up to about 0.4 eV (0.7 in SrTiO₃). No shift of a surface species from a free molecule was checked against measurements, and such a one also has the error of the face's vacuum level. The lines are for this coverage, and include the field of the species in the other cells. In three PBEsol tests outside metals, a quarter of the coverage moved a line by 0.14 to 0.37 eV, or 14 to 27% of the species' change to the vacuum level. A line also depends on its structure: bonds 0.02 Å shorter moved one molecule's Hf 4f by 0.22 eV.", "substrate": {"about": "Its own lines are of a hole on one atom near the clean slab's middle, which is only 6 Å under its outermost atoms, moved by their initial-state shifts to the mean of that element's atoms there.", "binding_energy_eV": {"Ga 2p3/2": {"r²SCAN": 1122.49, "HSE06": 1122.66, "PBEsol": 1122.23}, "O 1s": {"r²SCAN": 535.74, "HSE06": 535.76, "PBEsol": 535.77}}, "standard_deviation_of_those_atoms'_levels_in_r²SCAN_eV": {"Ga": 0.1, "O": 0.19}, "electronic_permittivity_in_the_slab's_middle_in_r²SCAN": 3.7, "change_of_the_vacuum_level_from_the_clean_face's_in_r²SCAN_eV": -0.52}, "lines": [{"line": "Ti 2p3/2", "atom": "Ti1", "which_is": "Ti in C6H18N3Ti, bonded to 3 N, and to 3 O of the surface", "atoms_like_it_with_itself": 1, "bond_lengths_ang": {"N": [1.91, 1.94, 2.16], "surface O": [2.08, 2.1, 2.14]}, "height_over_the_clean_face's_outermost_heavy_atom_ang": 0.4, "binding_energy_eV": {"r²SCAN": 461.62, "HSE06": 461.69, "PBEsol": 461.25}, "shifts": [{"from": "free Ti(NMe2)4's Ti bonded to 4 N", "eV": {"r²SCAN": 1.05, "HSE06": 1.12, "PBEsol": 0.95}, "initial-state_part_in_r²SCAN_eV": 1.97, "final-state_part_in_r²SCAN_eV": -0.92}], "in_r²SCAN": {"bader_charge_without_and_with_the_hole_e": [2.16, 1.91], "species'_gain_of_bader_electrons_with_the_hole": 0.38, "correction_for_the_hole's_images_already_included_eV": 2.73}}, {"line": "N 1s", "atom": "N2", "which_is": "N in C6H18N3Ti, bonded to 2 C and Ti, and to Ga of the surface", "atoms_like_it_with_itself": 1, "bond_lengths_ang": {"C": [1.46, 1.47], "Ti": [2.16], "surface Ga": [2.08]}, "height_over_the_clean_face's_outermost_heavy_atom_ang": 0.3, "binding_energy_eV": {"r²SCAN": 402.81, "HSE06": 402.91, "PBEsol": 402.93}, "shifts": [{"from": "free Ti(NMe2)4's N bonded to 2 C and Ti", "eV": {"r²SCAN": -0.02, "HSE06": 0.02, "PBEsol": -0.06}, "initial-state_part_in_r²SCAN_eV": 0.94, "final-state_part_in_r²SCAN_eV": -0.96}], "in_r²SCAN": {"bader_charge_without_and_with_the_hole_e": [-1.25, -1.2], "species'_gain_of_bader_electrons_with_the_hole": 0.26, "correction_for_the_hole's_images_already_included_eV": 2.65}}, {"line": "C 1s", "atom": "C3", "which_is": "C in C6H18N3Ti, bonded to 3 H and N", "atoms_like_it_with_itself": 6, "bond_lengths_ang": {"H": [1.09, 1.1, 1.1], "N": [1.45]}, "height_over_the_clean_face's_outermost_heavy_atom_ang": 2.1, "binding_energy_eV": {"r²SCAN": 290.52, "HSE06": 290.56, "PBEsol": 290.46}, "shifts": [{"from": "free Ti(NMe2)4's C bonded to 3 H and N (the mean of 8 such atoms, at 290.83 eV in r²SCAN, which lie from 290.77 to 290.88)", "eV": {"r²SCAN": -0.31, "HSE06": -0.29, "PBEsol": -0.34}, "initial-state_part_in_r²SCAN_eV": 0.55, "final-state_part_in_r²SCAN_eV": -0.86}], "in_r²SCAN": {"bader_charge_without_and_with_the_hole_e": [0.4, -0.77], "species'_gain_of_bader_electrons_with_the_hole": 0.14, "range_of_the_like_atoms'_initial-state_shifts_from_this_one_eV": [-0.4, 0.29], "correction_for_the_hole's_images_already_included_eV": 2.84}}, {"line": "N 1s", "atom": "N4", "which_is": "N in C6H18N3Ti, bonded to 2 C and Ti", "atoms_like_it_with_itself": 2, "bond_lengths_ang": {"C": [1.45, 1.45], "Ti": [1.94]}, "height_over_the_clean_face's_outermost_heavy_atom_ang": 1.9, "binding_energy_eV": {"r²SCAN": 402.67, "HSE06": 402.72, "PBEsol": 402.81}, "shifts": [{"from": "free Ti(NMe2)4's N bonded to 2 C and Ti", "eV": {"r²SCAN": -0.16, "HSE06": -0.17, "PBEsol": -0.19}, "initial-state_part_in_r²SCAN_eV": 0.8, "final-state_part_in_r²SCAN_eV": -0.96}], "in_r²SCAN": {"bader_charge_without_and_with_the_hole_e": [-1.21, -1.17], "species'_gain_of_bader_electrons_with_the_hole": 0.21, "range_of_the_like_atoms'_initial-state_shifts_from_this_one_eV": [0.0, 0.14], "correction_for_the_hole's_images_already_included_eV": 2.79}}, {"line": "O 1s", "atom": "O5", "which_is": "surface O bonded to H and Ga, and to Ti of the species", "atoms_like_it_with_itself": 1, "bond_lengths_ang": {"H": [0.96], "Ga": [2.07], "species Ti": [2.14]}, "hydrogen_bonds": ["accepted from O, 1.51 Å from the H", "donated to O, 2.25 Å from the H"], "height_over_the_clean_face's_outermost_heavy_atom_ang": -0.6, "binding_energy_eV": {"r²SCAN": 536.41, "HSE06": 536.42, "PBEsol": 536.38}, "shifts": [{"from": "the substrate's own line", "eV": {"r²SCAN": 0.67, "HSE06": 0.66, "PBEsol": 0.61}, "initial-state_part_in_r²SCAN_eV": 0.07, "final-state_part_in_r²SCAN_eV": 0.6}], "in_r²SCAN": {"bader_charge_without_and_with_the_hole_e": [-1.3, null], "correction_for_the_hole's_images_already_included_eV": 2.57}}, {"line": "O 1s", "atom": "O6", "which_is": "surface O bonded to H and Ga, and to Ti of the species", "atoms_like_it_with_itself": 1, "bond_lengths_ang": {"H": [0.96], "Ga": [1.9], "species Ti": [2.1]}, "height_over_the_clean_face's_outermost_heavy_atom_ang": -0.3, "binding_energy_eV": {"r²SCAN": 537.17, "HSE06": 537.19, "PBEsol": 537.09}, "shifts": [{"from": "the substrate's own line", "eV": {"r²SCAN": 1.43, "HSE06": 1.44, "PBEsol": 1.32}, "initial-state_part_in_r²SCAN_eV": 0.64, "final-state_part_in_r²SCAN_eV": 0.79}], "in_r²SCAN": {"bader_charge_without_and_with_the_hole_e": [-1.26, -0.82], "correction_for_the_hole's_images_already_included_eV": 2.58}}, {"line": "Ga 2p3/2", "atom": "Ga7", "which_is": "surface Ga bonded to 5 O, and to N of the species", "atoms_like_it_with_itself": 1, "bond_lengths_ang": {"O": [1.92, 1.95, 1.99, 2.07, 2.1], "species N": [2.08]}, "height_over_the_clean_face's_outermost_heavy_atom_ang": -1.7, "binding_energy_eV": {"r²SCAN": 1122.1, "HSE06": 1122.28, "PBEsol": 1121.84}, "shifts": [{"from": "the substrate's own line", "eV": {"r²SCAN": -0.38, "HSE06": -0.38, "PBEsol": -0.39}, "initial-state_part_in_r²SCAN_eV": -0.28, "final-state_part_in_r²SCAN_eV": -0.1}], "in_r²SCAN": {"bader_charge_without_and_with_the_hole_e": [1.93, 2.29], "correction_for_the_hole's_images_already_included_eV": 2.5}}, {"line": "O 1s", "atom": "O8", "which_is": "surface O bonded to 2 Ga, and to Ti of the species", "atoms_like_it_with_itself": 1, "bond_lengths_ang": {"Ga": [1.83, 1.95], "species Ti": [2.08]}, "height_over_the_clean_face's_outermost_heavy_atom_ang": -1.6, "binding_energy_eV": {"r²SCAN": 535.03, "HSE06": 535.05, "PBEsol": 535.08}, "shifts": [{"from": "the substrate's own line", "eV": {"r²SCAN": -0.71, "HSE06": -0.71, "PBEsol": -0.69}, "initial-state_part_in_r²SCAN_eV": -0.49, "final-state_part_in_r²SCAN_eV": -0.22}], "in_r²SCAN": {"bader_charge_without_and_with_the_hole_e": [-1.28, -0.78], "correction_for_the_hole's_images_already_included_eV": 2.5}}], "agreement_of_the_functionals": {"shifts_whose_sign_they_agree_on": 7, "shifts_whose_sign_they_disagree_on": 0, "other_shifts_within_0.1_eV_of_zero_in_one_or_more": 1, "their_mean_span": "0.07 eV, or 11% of the shifts' mean size"}, "clean_face's_top_atoms'_binding_energies_in_r²SCAN_eV": ["O bonded to H and Ga, 0.2 Å deep: 536.30", "O bonded to H and Ga, 0.6 Å deep: 536.90", "Ga bonded to 4 O, 1.6 Å deep: 1122.52", "O bonded to H and 2 Ga, 1.7 Å deep: 536.92", "Ga bonded to 5 O, 1.9 Å deep: 1122.60", "Ga bonded to 6 O, 3.2 Å deep: 1122.49", "O bonded to 3 Ga, 1.9 Å deep: 535.66", "O bonded to 4 Ga, 3.3 Å deep: 535.92", "Ga bonded to 4 O, 3.4 Å deep: 1122.70"], "structure": {"about": "In Å, with z along the outward normal. The atoms with lines are numbered, and the rest of the species and the slab's nearest atoms follow.", "cell_ang": [[11.595, 0.0, 0.0], [-2.913, 11.854, 0.0], [0.0, 0.0, 26.0]], "atoms": ["Ti1 0.00 0.00 0.00", "N2 1.22 1.77 -0.10", "C3 -2.19 1.31 1.70", "N4 -1.20 0.27 1.50", "O5 -1.14 1.52 -0.99", "O6 -1.05 -1.70 -0.66", "Ga7 0.58 1.90 -2.07", "O8 0.67 -0.05 -1.97", "C -1.56 -0.87 2.34", "H -2.56 -1.25 2.08", "H -0.84 -1.68 2.22", "H -1.59 -0.59 3.40", "H -1.84 2.27 1.33", "H -2.40 1.44 2.77", "H -3.15 1.08 1.21", "C 1.99 -2.06 0.35", "N 1.23 -1.03 1.03", "C 1.66 -0.86 2.39", "H 1.67 -2.15 -0.69", "H 1.88 -3.04 0.82", "H 3.07 -1.82 0.37", "H 1.09 -0.07 2.87", "H 1.54 -1.79 2.97", "H 2.73 -0.59 2.44", "C 0.79 2.93 0.68", "C 2.62 1.55 0.25", "H -0.20 3.29 0.38", "H 0.74 2.68 1.75", "H 1.49 3.77 0.55", "H 2.95 0.58 -0.09", "H 3.26 2.32 -0.18", "H 2.75 1.58 1.34", "H -1.70 2.26 -0.72", "H -1.27 -2.35 0.01", "H -1.99 0.43 -1.59", "Ga 0.79 -0.99 -3.54", "H 4.21 0.38 -1.49", "Ga -1.92 -1.95 -2.34", "O 0.76 3.81 -2.23", "O -0.58 1.90 -3.70", "H 5.01 -2.17 -0.09", "O 2.03 2.01 -3.59", "H 5.42 2.43 -0.15", "H 1.32 5.87 -0.12", "O 3.65 -0.05 -2.17", "H -1.51 7.54 -1.38", "H 2.95 4.36 -1.34", "O -2.07 7.89 -2.10", "O -2.39 -0.13 -2.32", "O 5.58 1.63 -0.65", "O 3.48 3.98 -2.07", "O 2.20 5.97 -0.50", "O 5.29 -1.93 -0.98", "Ga 3.94 -1.96 -2.33", "O -0.68 5.93 -0.53", "O -2.25 -3.79 -2.18"]}, "run_times": ["the ground state of a slab in VASP, in PBEsol and then r²SCAN and then HSE06, with its answer to a field (195 atoms): 5,423 s on 16 vCPUs (Intel Xeon).", "a core hole of a slab in VASP, in PBEsol and then r²SCAN and then HSE06, 8 runs (195 atoms): 2,733 to 4,542 s each on 16 vCPUs (AMD EPYC, Intel Xeon)."]}